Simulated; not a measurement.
{"formula": "Ti2NbCu2Zn5", "space_group": "P4/mbm", "property": "relaxed structure and formation energy", "method": {"name": "r²SCAN", "program": "dft", "known_error": "On alloys and other crystals with few anions or none in our tests, it missed measured formation enthalpies by 0.05 eV per atom and volumes by 1.5% on average. Its competing phases and elements may have used any of our builds. Put on one zero, their energies agreed within 0.13 meV per atom in nine of ten, but about one magnetic run in fifty ended in another state."}, "notes": ["A learned potential took the relaxation's first steps, and DFT finished it. No distortion of lower symmetry was looked for, except any that an order of spins or orbitals brings, so the crystal may be unstable against one.", "The hull is built from a list of measured and predicted phases of these elements, in the same method. Most of those were relaxed by a learned potential and then loosely by DFT, which in a few left the potential's cell as it was.", "In our tests the cohesive energies of 22 transition metals missed by 0.4 eV per atom on average, and a compound carries its elements' errors in proportion.", "The states at the Fermi level are averaged over about 0.1 eV.", "A label such as Zn1 counts that element's sites, in the structure's order.", "Our list of phases has no other structure of this formula, so none was compared."], "structure": {"cell": {"a": 8.435, "c": 4.045}, "sites": [["Ti", "4g", 0.1797, 0.6797, 0], ["Nb", "2a", 0, 0, 0], ["Cu", "4g", 0.3836, 0.8836, 0], ["Zn", "2c", 0, 0.5, 0.5], ["Zn", "8j", 0.062, 0.2097, 0.5]], "relaxed_in": "r²SCAN", "before_relaxation": {"source": "a calculated one from the Alexandria database", "space_group": "P4/mbm", "cell": {"a": 8.523, "c": 4.097}, "sites": [["Ti", "4g", 0.1799, 0.6799, 0], ["Nb", "2a", 0, 0, 0], ["Cu", "4g", 0.3836, 0.8836, 0], ["Zn", "2c", 0, 0.5, 0.5], ["Zn", "8j", 0.0629, 0.2086, 0.5]]}}, "values": {"formation_energy_eV_per_atom": -0.147, "energy_above_hull_meV_per_atom": 86, "cohesive_energy_eV_per_atom": 3.24, "band_gap_eV": 0.0, "states_at_fermi_level_per_eV_per_atom": 0.45, "unenhanced_sommerfeld_coefficient_mJ_per_K2_per_mol_of_atoms": 1.05, "density_g_per_cm3": 7.42, "volume_Å3_per_atom": 14.39, "magnetic_order": "none", "dimensions_of_bonding": 3, "is_polar": false, "nearest_neighbours_Å": {"Ti–Cu": 2.43, "Cu–Zn": 2.45, "Zn–Zn": 2.5, "Nb–Zn": 2.74}, "neighbours": {"Ti": "3 Cu (1 at 2.43 and 2 at 2.55 Å), 10 Zn (2 at 2.95, 4 at 2.98 and 4 at 3.02 Å) and 2 Nb at 3.10 Å", "Nb": "8 Zn at 2.74 Å and 4 Ti at 3.10 Å", "Cu": "3 Ti (1 at 2.43 and 2 at 2.55 Å), 6 Zn (2 at 2.45 and 4 at 2.54 Å) and 1 Cu at 2.78 Å", "Zn1": "4 Cu at 2.45 Å, 4 Zn at 2.50 Å and 4 Ti at 2.95 Å", "Zn2": "4 Zn (1 at 2.50, 2 at 2.61 and 1 at 2.72 Å), 2 Cu at 2.54 Å, 2 Nb at 2.74 Å and 4 Ti (2 at 2.98 and 2 at 3.02 Å)"}, "shortest_distances_of_other_pairs_Å": {"Nb–Cu": 3.38}, "lowest_mixture_of_other_formulas": [{"formula": "TiCu2Zn", "space_group": "Fm-3m", "share_of_atoms": 0.4, "formation_energy_eV_per_atom": -0.19, "structure_is_from": "the Materials Project"}, {"formula": "NbZn2", "space_group": "P6_3/mmc", "share_of_atoms": 0.3, "formation_energy_eV_per_atom": -0.232, "structure_is_from": "the Materials Project"}, {"formula": "TiZn2", "space_group": "P6_3/mmc", "share_of_atoms": 0.3, "formation_energy_eV_per_atom": -0.29, "structure_is_from": "the Materials Project"}], "energy_above_that_mixture_meV_per_atom": 86}, "notes_on_the_results": {"notes": ["The formation energy is relative to ω-Ti (lower in r²SCAN than its usual form), bcc Nb, fcc Cu and hcp Zn.", "No lower state came from starting with parallel or opposed spins."]}, "run_times": {"relaxation_and_ground_state": ["The learned potential PET-MAD, first guess at the structure, which DFT may not use (20 atoms): 23 s on 4 vCPUs (Intel Xeon).", "r²SCAN single point, 5 runs (20 atoms): from 38 s (108 k-points, light settings) to 71 s (108 k-points, spin-polarised, light settings) on 4 vCPUs (Intel Xeon), summing to 4.5 min.", "r²SCAN single point, 6 runs: from 12 s to 36 s (both of those: 40 atoms, 54 k-points, spin-polarised, light settings) on 16 vCPUs, summing to 2.8 min.", "r²SCAN relaxation (20 atoms, 160 k-points, 5 steps): 34 s on 16 vCPUs (Intel Xeon).", "r²SCAN single point with band energies (20 atoms, 160 k-points, bands at 103 k-points): 25 s on 16 vCPUs (Intel Xeon).", "Together these used 80 vCPU-minutes."]}}